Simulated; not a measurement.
{"formula": "CoPd", "space_group": "Cmcm", "property": "dilute substitutional solute", "of": {"solute": "Si"}, "method": {"name": "r²SCAN supercell, relaxed in a fixed cell and corrected for its strain", "program": "dft", "known_error": "In pure non-magnetic metals, plain r²SCAN missed 22 measured heats of solution by 0.13 eV on average and up to 0.5, 32 changes of volume by 0.6 Å³ and up to 3.8, with transition metals' the worst, and 18 bindings with a vacancy by 0.07 eV and up to 0.2, and all three heats at saturation were 0.3 to 0.7 eV too high; no compound was checked; no magnet was checked in this functional."}, "notes": ["One atom of Si took the place of one of Co or Pd in a ferromagnetic supercell of 64 atoms that repeats every 9.7 Å, and the atoms were relaxed in the fixed cell. Each of two unlike sites was calculated.", "The remaining notes are on the crystal's structure and ground state.", "r²SCAN puts the magnetic metals Cr, Fe and Co too low in energy beside many of their compounds, so one that has been made can seem unstable, most of all where that element is among its competing phases.", "r²SCAN can give a metal moments that are too large, or that the real one lacks, and can choose the wrong order."], "caution": "Some of these results are doubtful; see the notes after them.", "values": {"replaces": "Co", "heat_of_solution_from_its_element_eV": -1.14, "chemical_potential_of_the_replaced_atom_for_that_heat_from_its_element_eV": 0.0, "heat_of_solution_at_saturation_eV": 1.18, "change_of_volume_Å3_per_solute_atom": 0.8}, "structure": {"cell": {"a": 2.652, "b": 9.784, "c": 4.045}, "sites": [["Co", "4c", 0, 0.0635, 0.25], ["Pd", "4c", 0, 0.3282, 0.25]], "relaxed_in": "r²SCAN", "starting_structure": "a calculated one from the Alexandria database"}, "ground_state": {"method": "r²SCAN", "program": "dft", "energy_above_hull_meV_per_atom": 50, "magnetic_order": "ferromagnetic"}, "notes_on_the_results": {"notes": ["Its heat of solution on Co is −1.14 eV, counted from Si (space group Fd-3m), so dissolving it gives off heat. By these energies the host lies above a mixture of other phases, and so can't grow in equilibrium. The conditions that those would set stand in for its growth, with a chemical potential, counted from the element at 0 K, of 0.00 eV for Co. The heat would be −0.57 eV on Pd. At saturation the heat on Co is 1.18 eV, with chemical potentials, counted from the elements at 0 K, of −2.32 eV for Si and 0.00 eV for Co, in equilibrium with elemental Co, solid CoPd₂ from Alexandria and solid Pd₃Si from the Materials Project. That heat depends on how stable solid CoPd₂ really is, for which only a predicted structure was used. The higher the heat at saturation, the less dissolves. The host lies 50 meV per atom above its competing phases of other formulas, and is taken as level with them for the chemical potentials, which is a convention: setting them by the host and some of those phases could move a heat by many times that much.", "With the Si on Co, relaxing moves the nearest atoms: 4 Co by between 0.01 Å inwards and 0.16 Å outwards; 7 Pd by 0.04 Å inwards on average. The Si ends 0.09 Å off the site, and as nearest neighbours has 4 Co at 2.41 to 2.83 Å and 7 Pd at 2.51 to 2.69 Å. By the cell's stress and the host's bulk modulus, each atom of Si would swell the crystal by 0.8 Å³, or 6% of a mean atom's volume. The solute is set against the supercell relaxed without it, which lies 0.10 eV under the undistorted crystal. The Si has next to no moment. It changes the crystal's net moment by −3.62 μB.", "On Pd the Si would change the volume by −3.1 Å³, and has 7 Co at 2.52 to 2.59 Å and 6 Pd at 2.55 to 2.85 Å.", "No site between the atoms was calculated. Each cell was relaxed again after the Si had been pushed 0.3 Å off its place, so that no symmetry could hold it. That lowered the cell's energy by 0.03 eV for the lone Si on Co, and the results above are for that form. A lower form may still have been missed. Zero-point motion and the entropy of vibrations are left out."]}, "run_times": {"this_property": ["Choice of a supercell: 3 s on 16 vCPUs (AMD EPYC).", "r²SCAN single point (4 atoms, 2,880 k-points, spin-polarised): 48 s on 16 vCPUs (AMD EPYC).", "r²SCAN single point, 8 runs (spin-polarised): from 46 s (4 atoms, 2,880 k-points) to 26 min (64 atoms, 180 k-points) on 16 vCPUs (AMD EPYC), summing to 90 min.", "r²SCAN relaxation in a fixed cell, 7 runs (64 atoms, 3×3×3 k-mesh, spin-polarised): from 3.0 min (5 steps) to 17 min (10 steps) on 16 vCPUs (AMD EPYC), summing to 56 min.", "Together these used 39 vCPU-hours.", "Its runs, timed or not, include those on the perfect crystal, but not any shared ones behind its elements' energies and its competing phases."]}}